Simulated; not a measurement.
{"formula": "KMnIrO6", "space_group": "P312", "property": "magnetic ground state among collinear orders", "method": {"name": "r²SCAN", "program": "The DFT code, and the DFT code for spin–orbit coupling, in r²SCAN's locally collinear form", "known_error": "On oxides and halides that come out as metals without a U in our tests, it told rightly whether a magnet has a net moment or is an antiferromagnet in 25 of 44, and gave moments to 32 of 38 that have no magnetic order. Its competing phases and elements may have used any of our builds. Put on one zero, their energies agreed within 0.13 meV per atom in nine of ten, but about one magnetic run in fifty ended in another state."}, "notes": ["The moments are spins alone, and a site's is that within a sphere whose radius is about 0.4 of its atom's shortest bond. That holds only a third to three quarters of a 4d or 5d ion's spin.", "The values with spin–orbit coupling rest on a further run, with no atom moved and the spins started along c. All the others leave it out.", "Plain r²SCAN's moments in the antiferromagnetic metals that we tested were about right where the measured ones are large, but 1 to 2 μB too high where those are about 2 μB or less. Plain r²SCAN also gives moments, small or large, to many metals that have no magnetic order.", "The ground state's two gaps alone don't show whether spin–orbit coupling has inverted the bands.", "Without a U, r²SCAN can turn an insulating oxide or halide with moments into a metal.", "The magnetic orders were compared without spin–orbit coupling, which is strong on Ir, and can change which is lowest."], "caution": "Some of these results are doubtful; see the notes after them.", "values": {"magnetic_order": "antiferromagnetic", "kind_of_order_is_decided_in_this_method": false, "net_moment_μB_per_formula_unit": 0.0, "site_moments_μB": {"Mn": [2.3, -2.3], "Ir": [0.65, -0.65], "O": [0.1, -0.1]}, "with_spin_orbit": {"sizes_of_spin_moments_μB": {"Mn": 2.31, "Ir": 0.6}}, "without_it_on_the_same_k_points": {"sizes_of_spin_moments_μB": {"Mn": 2.3, "Ir": 0.66}}, "list_of_orders": [{"order": "the ground state's order (spins opposed in none of the Mn–Mn pairs at 5.05 Å and all at 5.93 Å)", "energy_meV_per_magnetic_atom": -76}, {"order": "parallel spins on Mn with Ir opposed", "energy_meV_per_magnetic_atom": -76}, {"order": "spins opposed in 2/3 of the Mn–Mn pairs at 5.05 Å and all at 5.93 Å", "energy_meV_per_magnetic_atom": -49}, {"order": "spins opposed in 2/3 of the Mn–Mn pairs at 5.05 Å and none at 5.93 Å", "energy_meV_per_magnetic_atom": -49}, {"order": "parallel spins (0.1 μB on Ir)", "energy_meV_per_magnetic_atom": 0}]}, "structure": {"cell": {"a": 5.054, "c": 5.931}, "sites": [["K", "1a", 0, 0, 0], ["Mn", "1d", "1/3", "2/3", 0.5], ["Ir", "1f", "2/3", "1/3", 0.5], ["O", "6l", 0.0035, 0.3881, 0.6758]], "relaxed_in": "r²SCAN", "starting_structure": "a calculated one from the Alexandria database"}, "ground_state": {"method": "r²SCAN", "program": "The DFT code, and the DFT code for spin–orbit coupling, in r²SCAN's locally collinear form", "energy_above_hull_meV_per_atom": 75}, "notes_on_the_results": {"notes": ["By their coarse meshes of k-points, the list's energies can be several meV off.", "The magnetic order is undecided, since the lowest states are too close to rank with confidence. One of them has a net moment of 1.0 μB per formula unit, and the values are for another. Spins are opposed in all of the Ir–Mn pairs at 2.92 Å.", "This is the lowest state found from 14 collinear starts. The list's distances and energies, per Mn or Ir atom, are from rougher runs with fewer k-points, on the structure relaxed from parallel spins. With the full k-points, and relaxed only where that promised a gain, this state lies 0.3 meV per Mn or Ir atom below the state whose large Mn spins are parallel. Relaxing this order promised next to no gain, so its structure is the one to which the parallel start relaxed. The list leaves out further states, from −1.2 up.", "The run with the coupling has a gap of 0.05 eV, and the ground state has none without it, where one under 0.05 eV counts as none.", "With spin–orbit coupling, Ir's spin density can point many ways within each atom, and r²SCAN has no unique form for that. The run with it takes the locally collinear form, which follows the spin's direction at each point. The gap and Ir's spin can depend strongly on that choice, and on the code. The projected form, which is the DFT code's default and takes only the spin along one axis, tends to give narrower gaps, and the multicollinear form wider ones. None is known to be the most accurate.", "The integral of the spin density's size, whatever its direction, is 4.24 μB per formula unit with the coupling and 4.34 without it."]}}